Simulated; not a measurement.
{"formula": "W2As3", "space_group": "C2/m", "property": "optical response and colour of a metal", "method": {"name": "r²SCAN", "program": "dft", "known_error": "In our tests on 21 metals, its reflectance near 633 nm missed the measured one by 4 percentage points in the median, but by 19 to 28 in copper, TiN and AuAl₂, and in an earlier test by 38 in VN."}, "notes": ["The spectrum is that of independent particles, without local fields or spin–orbit coupling. The free electrons' damping isn't calculated, but taken as 0.1 eV. The transitions between bands are smeared by 0.1 eV, and their lifetimes, which would smooth peaks and dips, are left out.", "A reflectance is a flat surface's at normal incidence, and the colour is that of its mirror reflection in daylight. They and ε are means over polarisations. The film is free-standing and has that mean ε, and the sunlight is AM1.5G. The sphere is far smaller than the wavelength, and a value for a range is a mean over photon energy. The dip is the lowest clear local minimum from 390 to 750 nm, and its place is only rough.", "The lowest plasmon is taken as the first energy at which ε₁ rises through zero with an ε₂ under 2, or under 5 if that zero is sharp. The strongest peak of energy loss can lie far higher. Over 8 eV ε₁ often grazes zero, so the plasmon can be many eV wide, and another zero could have counted. Its energy hasn't been tested against measurement."], "values": {"unscreened_plasma_energy_of_free_electrons_eV": 2.41, "least_unscreened_plasma_energy_over_polarisations_eV": 2.12, "polarisation_of_plasmon_and_onset": "in the direction in which the crystal conducts best", "lowest_plasmon_eV": 22.68, "interband_onset_eV": null, "reflectance_percent": {"450 nm": 44, "550 nm": 44, "633 nm": 44, "650 nm": 45}, "permittivity_at_633_nm": {"ε1": 9.5, "ε2": 15}, "dip_in_reflectance": {"wavelength_nm": 420, "reflectance_percent": 43}, "interband_ε2": {"0.5 eV": 30, "0.75 eV": 34, "1 eV": 28, "1.25 eV": 19, "1.5 eV": 18, "2 eV": 14, "3 eV": 15, "5 eV": 18}, "colour_CIELAB": {"L*": 72, "a*": 0, "b*": 0, "C*": 0}, "sunlight_absorbed_by_an_opaque_piece_percent": 52, "daylight_through_a_10_nm_film_percent": 28, "width_of_hyperbolic_range_eV": 0.0, "absorption_of_a_small_sphere_in_water_um2_per_um3": {"400 to 700 nm": 9.7, "700 to 1350 nm": 4.8}, "mean_interband_ε2_from_800_to_2500_nm": 26}, "structure": {"cell": {"a": 13.349, "b": 3.319, "c": 9.614, "beta": 124.84}, "sites": [["W", "4i", 0.1529, 0, 0.3726], ["W", "4i", 0.2522, 0, 0.1274], ["As", "4i", 0.0854, 0, 0.8136], ["As", "4i", 0.3752, 0, 0.4542], ["As", "4i", 0.3942, 0, 0.8688]], "relaxed_in": "r²SCAN", "starting_structure": "a calculated one from the Materials Project"}, "ground_state": {"method": "r²SCAN", "program": "dft", "energy_above_hull_meV_per_atom": 0, "magnetic_order": "none"}, "notes_on_the_results": {"notes": ["The free electrons' plasma energy is 2.41 eV (2.7 at 3° from a, 2.4 nearly perpendicular to the ab plane and 2.1 along b). The plasmon is given for light polarised in the direction in which the crystal conducts best. That polarisation's ε₁ first rises through zero at 0.46 eV, but with an ε₂ of 40 that is too damped to count as a plasmon. The lowest zero that is sharp, or has little loss, is the plasmon at 22.68 eV.", "Up to 8 eV, the mean ε₂ of the transitions between bands has a local peak of 18 at 4.7 eV. For light polarised in the direction in which the crystal conducts best, the ε₂ of the transitions between bands is already over 1 at 0.3 eV, the lowest energy that is looked at, so no onset is given. A clear window, in which it stays under 1 just above the plasmon, is looked for only where the plasmon lies under 5 eV.", "The absorption of a small sphere of it in water has no strong, clear peak between 0.5 and 5 eV, but rises to 29 μm² per μm³ by 5 eV. The sphere's plasmon needs ε₁ near −3.5 and a small ε₂.", "From 4.69 eV to 5.67 eV, ε₁ is negative for one polarisation and positive for another, and that is the widest of several such stretches. But to count as hyperbolic it has to be larger in size than ε₂ in both, and no such range is 0.05 eV wide. Within that stretch it comes nearest at 5.04 eV, where ε is −3.3 + 16i at 17° from c and 4.2 + 20i at 18° from a."]}, "run_times": {"this_property": ["r²SCAN single point with independent-particle optics (10 atoms, 400 k-points, 72 empty bands): 5.8 min on 16 vCPUs (AMD EPYC)."]}}